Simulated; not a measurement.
{"material": "amorphous Al₅₁Ta₄₉ oxide", "nominal_atomic_percent": {"Al": 17.06, "O": 66.56, "Ta": 16.39}, "how_its_cells_were_made": "The learned potential PET-MAD-S 1.6 cooled 6 melts of about 102 atoms (starting temperature 3900 to 4300 K) at 85 to 94 K/ps, with its pressure corrected to DFT's, to 45% of their starting temperature, and then to 300 K in a few ps. VASP, in r²SCAN+rVV10 without spin, then relaxed each glass's atoms and volume at 0 K. Springs kept the hot anions from pairing. So fast a quench leaves more disorder than a real glass has, and the composition may really crystallise or unmix.", "cell": "Number 5 of 6. One cell's values scatter about the glass's.", "atoms_in_the_cell": {"Al": 18, "O": 67, "Ta": 16}, "structure": {"method": "A learned potential's quench, last relaxed in r²SCAN+rVV10 by our DFT code.", "cubic_cell_side_angstrom": 10.83, "positions_angstrom": {"Al": [[0.49, 8.43, 10.0], [7.5, 10.64, 3.53], [3.23, 9.44, 9.83], [4.37, 10.17, 7.55], [7.62, 6.4, 10.62], [8.79, 3.39, 5.69], [10.28, 9.02, 4.99], [1.7, 0.75, 9.42], [10.25, 5.54, 9.71], [10.29, 2.43, 8.97], [3.56, 8.0, 2.52], [9.72, 2.07, 2.82], [2.36, 6.14, 10.82], [8.31, 9.48, 10.02], [0.72, 7.35, 2.18], [7.14, 2.9, 3.05], [3.22, 3.21, 5.98], [9.85, 9.28, 7.7]], "O": [[7.37, 8.15, 0.04], [2.67, 2.17, 1.73], [4.22, 9.9, 0.37], [8.59, 3.4, 2.04], [2.49, 4.21, 3.39], [9.83, 7.94, 6.37], [2.36, 7.08, 1.64], [3.38, 3.15, 7.69], [4.38, 1.99, 5.46], [4.57, 5.36, 2.67], [5.82, 4.14, 8.32], [5.56, 1.92, 9.49], [1.73, 0.49, 5.17], [3.22, 7.53, 4.24], [4.61, 8.81, 8.64], [5.42, 2.65, 2.76], [7.3, 2.66, 4.87], [1.24, 8.69, 5.57], [0.34, 1.51, 10.47], [1.46, 3.08, 5.53], [0.25, 3.2, 2.37], [8.63, 2.03, 9.49], [10.81, 3.87, 9.9], [5.79, 0.3, 7.43], [2.1, 4.56, 0.74], [3.14, 10.82, 8.58], [7.38, 2.1, 7.2], [8.41, 5.73, 9.11], [0.06, 5.85, 7.97], [6.56, 10.78, 4.94], [7.95, 4.77, 6.47], [5.54, 6.62, 7.07], [9.63, 8.49, 9.38], [8.98, 9.69, 3.77], [4.61, 3.79, 0.37], [3.07, 9.65, 2.95], [0.77, 6.64, 10.25], [9.92, 2.8, 7.04], [6.4, 10.13, 2.31], [3.46, 5.31, 9.46], [3.0, 6.93, 7.1], [3.98, 4.75, 5.49], [9.65, 4.39, 4.35], [9.32, 5.86, 0.54], [0.23, 8.57, 3.39], [1.53, 9.9, 10.19], [0.81, 8.56, 8.12], [6.91, 5.55, 1.12], [6.02, 6.5, 9.51], [4.0, 9.6, 5.95], [8.45, 10.32, 8.37], [8.94, 10.2, 0.69], [3.13, 7.64, 10.08], [7.15, 4.71, 3.47], [8.08, 1.28, 2.86], [0.66, 1.28, 8.03], [10.8, 0.66, 2.36], [0.08, 8.49, 0.98], [6.75, 10.47, 10.2], [10.22, 10.44, 6.23], [5.19, 7.79, 1.83], [8.18, 6.94, 2.9], [5.81, 6.99, 4.56], [0.06, 5.83, 2.72], [2.65, 2.24, 10.0], [9.93, 1.94, 4.67], [1.07, 5.9, 5.29]], "Ta": [[6.96, 5.43, 7.83], [10.06, 9.86, 2.08], [4.34, 6.86, 8.73], [8.97, 5.3, 2.39], [7.19, 1.1, 8.83], [6.12, 1.47, 5.85], [1.24, 2.87, 0.68], [2.59, 9.7, 4.76], [6.24, 6.23, 2.81], [0.82, 4.43, 4.12], [5.92, 9.36, 0.76], [4.21, 3.23, 9.37], [0.84, 7.05, 6.88], [4.24, 6.54, 5.5], [3.96, 3.57, 2.1], [0.24, 1.41, 6.1]]}}, "density": {"method": "The volume that VASP's r²SCAN+rVV10 gave after the learned potential's quench.", "known_error": "It was 4% from the measured density (root mean square) in 45 oxide glasses and dense films.", "g_per_cm3": 5.82}, "thermal_conductivity": {"method": "Calculated by the harmonic theory of Allen and Feldman, in r²SCAN+rVV10 without spin, by our plane-wave PAW DFT code. That relaxed the cell's atoms again at its volume, to 0.003 eV/Å, and found its force constants by perturbation theory, at 500 eV and Γ. They were interpolated to 4×4×4 wavevectors, with the long-ranged forces of the Born charges. A mode's diffusivity sums its couplings to the others by the heat flux, and we gave that sum's delta function a Gaussian's standard deviation of 1.3 meV, which is four spacings of the lower half of the modes. The modes have Bose–Einstein statistics, and the structure is frozen at every temperature. Anharmonicity, the long free paths of sound waves, any electrons' heat and a film's interfaces are left out.", "known_error": "It usually reads low, and it failed its check on films. For about 55 bulk oxide glasses at room temperature, it gave a median 0.8 of the measured value, and 0.65 to 1.1 for eight in ten. About a quarter of those were measured as diffusivities, which we multiplied by our own heat capacities. For 19 oxide and nitride films the median was 0.8 too, but that range was 0.5 to 1.6, and it predicted the changes between one laboratory's films no better than assuming none. In–Zn and In–Ga–Zn oxides read 0.45 to 0.75, and no oxide of Hf or Zr could be checked. Other temperatures are nearly unchecked, and the cold values can be much lower still, as Si₃N₄'s was at 100 K.", "at_300_k_w_per_m_k": 0.776, "along_x_y_and_z_at_300_k_w_per_m_k": [0.755, 0.716, 0.857], "by_temperature_w_per_m_k": {"100 K": 0.348, "150 K": 0.501, "200 K": 0.619, "250 K": 0.709, "300 K": 0.776, "400 K": 0.865, "500 K": 0.918, "600 K": 0.95}}, "dielectric_response": {"method": "Perturbation theory in r²SCAN+rVV10 by our DFT code, on a shifted 2×2×2 mesh, with the ions' part from the harmonic modes at Γ. One soft mode can dominate that part in a cell.", "known_error": "These weren't themselves checked against measurements. In 356 oxide cells both constants were a median 2% above those of a method in VASP, whose static constant erred by about 25% against measured oxides. That one was 1.6 to 1.8 times too high for five of nine films with much La or Zr, and only 0.4 to 0.6 of the four highest measured constants, those of Nb₂O₅, SrTa₂O₆, LaLuO₃ and a bismuth borate.", "electronic_dielectric_constant": 3.52, "static_dielectric_constant": 13.8, "mean_born_charges_e": {"Al": 3.1, "O": -2.12, "Ta": 5.41}}, "run_times": ["r²SCAN+rVV10 relaxation, perturbation theory with a field and Allen–Feldman sums in our DFT code (101 atoms): 401 s on 16 vCPUs (AMD EPYC)."]}